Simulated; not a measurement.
{"step": "CH2NH2* → CHNH2* + H*", "face": "HfSi(210)", "about": "Part of a network of reactions for the thermal atomic layer deposition of HfSi on itself. The slab was cut from the crystal at rev-vdW-DF2's lattice (a = 6.878, b = 3.778, c = 5.234 Å), and is 6.0 Å thick, with its lowest 42% of atoms held and Si outermost. In rev-vdW-DF2 it had the lowest surface energy of 39 endings of 9 low-index faces that aren't polar, each in its smallest cell, at chemical potentials midway between those of the film's equilibria with its two neighbouring solids. In rev-vdW-DF2's tests of this slab with Cl, CO and an adatom, a finer k-mesh than the energies' moved an energy of adsorption by up to 0.004 eV (0.2%), a wider cell (where the site was the same) by 0.009 eV (0.5%), and more held layers by 0.07 eV (4.1%), where the percentages are of those energies' mean size.", "method": "Plane-wave PAW DFT in our DFT code. rev-vdW-DF2 made the structures and vibrations, from starts that learned potentials proposed, and r²SCAN+rVV10, optB88-vdW and RPBE are single points on those structures. optB88-vdW is close kin to rev-vdW-DF2, so their agreement shows little, and RPBE has no dispersion, so it binds large fragments too weakly. A star marks what is adsorbed. Each fragment is alone in its cell on a clean face, where a film that grows is crowded and rough. Energies are electronic, with no zero-point energy unless they say so. The slab is Hf24Si24, with its lowest 20 atoms held, in a cell of 1.07 nm² by 22.5 Å, with a dipole correction. Its k-mesh is 2×2 shifted for structures and 3×3 for energies, which are extrapolated from a Gaussian smearing of 0.2 eV. Each energy had a search for lower electronic states. rev-vdW-DF2's also tested for a magnet, and the other methods have spin only where it found one. Wavenumbers are with the slab held still, so by the reduced mass the stretch of a bond to one of its atoms is too low, by up to about half where that atom is much the lighter. Reactants and products are each at their lowest found, and apart, from runs that aren't among those timed here. Atoms count as bonded within 1.22 times the sum of their covalent radii plus 0.1 Å, and hollows of different stacking aren't told apart.", "search": "The learned potential PET-MAD began 18 scans and 40 guesses with the bonds half made, and refined the lowest, which it also tried at 24 other places. Another learned potential climbed from 32 copies of the lowest tops. DFT tried 3 of the lowest paths, and a lower one may exist. Moves between sites and conformers are taken to be faster than the step. One calculator jumped between all these structures, which is the likely cause of any warning on its trajectory's energy.", "known_errors": ["Against 15 barriers of small molecules on Ru, Rh, Ir and NiAl, derived from measurements (three are those of functionals that match molecular beams, one of them RPBE), the mean absolute error was 0.41 eV (46% of the mean size) in rev-vdW-DF2, 0.50 (55%) in r²SCAN+rVV10, 0.35 (39%) in optB88-vdW and 0.16 (18%) in RPBE. On average rev-vdW-DF2 put the 7 from the gas 0.56 eV (77%) too low, the 5 splittings on the surface 0.29 eV (31%) too low and the 3 recombinations 0.28 eV (22%) too high. In rev-vdW-DF2, 29 differences between them of over 0.2 eV (0.87 on average) were 58% off, and 86% had the right sign. So rev-vdW-DF2 missed our pass mark (0.2 eV and 25%, with differences under 50% off and 85% right in sign). RPBE met it. Trends between faces are barely tested. No measured case had a halogen, a precursor or a large ligand, or was on Mo or a silicide.", "A random 162 steps were searched again on PET-MAD alone, about three times as hard and from another seed. In rev-vdW-DF2 its top was over 0.1 eV lower (about 14% of a typical barrier) in 24, and that much higher in 11. Only 10 of the lower ones were converged saddles that lead to the products, and those were at most 0.5 eV lower.", "As a test of the program alone, VASP made r²SCAN+rVV10 single points on the same structures for 1099 steps of smaller fragments without spin. Its barriers differed from our DFT code's by a mean 0.004 eV (0.6% of their mean size), and by at most 0.03."], "outcome": "The top is a saddle that was converged on DFT's forces, with a negative curvature along its mode. DFT relaxations from its two sides gave the structures before and after it. Those could stop at 0.05 eV/Å, so either may be a shelf and no true minimum.", "top_above_the_reactants_eV": {"rev-vdW-DF2": 0.78, "r²SCAN+rVV10": 0.83, "optB88-vdW": 0.84, "RPBE": 0.88, "range": "0.10 eV, 12% of their mean size (0.06 eV without RPBE)"}, "reaction_energy_eV": {"rev-vdW-DF2": -0.21, "r²SCAN+rVV10": -0.24, "optB88-vdW": -0.17, "RPBE": -0.05, "range": "0.19 eV, 113% of their mean size (0.07 eV without RPBE)", "signs": "agree"}, "rates": {"about": "By transition-state theory, at kT/h over the highest in free energy of the top and the two sides, with no tunnelling, diffusion or count of equivalent paths. Where two fragments meet, a constant is per site, and is to be multiplied by both coverages. The adsorbate's atoms vibrate harmonically on a rigid slab, with imaginary modes and those under 50 cm⁻¹ raised to that, which understates the entropy of what is loosely bound.", "°C": [200, 300, 400], "forward": {"rev-vdW-DF2_zero_point_change_to_the_top_eV": -0.17, "rev-vdW-DF2_prefactor_over_the_top_at_300_°C_per_s": "3.8e+12", "log10_rate_constant_per_s": {"rev-vdW-DF2": [6.0, 7.2, 8.1], "r²SCAN+rVV10": [5.5, 6.8, 7.7], "optB88-vdW": [5.4, 6.7, 7.6], "RPBE": [4.9, 6.3, 7.3], "range": [1.1, 0.9, 0.8], "range_without_RPBE": [0.6, 0.5, 0.5]}}, "backward": {"rev-vdW-DF2_zero_point_change_to_the_top_eV": -0.03, "rev-vdW-DF2_prefactor_over_the_top_at_300_°C_per_s": "1.3e+13", "log10_rate_constant_per_s": {"rev-vdW-DF2": [2.8, 4.7, 6.0], "r²SCAN+rVV10": [2.0, 4.0, 5.4], "optB88-vdW": [2.7, 4.5, 5.9], "RPBE": [3.4, 5.1, 6.4], "range": [1.4, 1.1, 1.0], "range_without_RPBE": [0.8, 0.7, 0.6]}}}, "in_rev-vdW-DF2": {"apart": {"CH2NH2*": "C to 2 Hf; N to 1 Hf", "CHNH2*": "C to 2 Hf and 1 Si; N to 1 Hf", "H*": "H to 2 Hf"}, "along_the_path": {"before": {"eV_against_the_top_on_the_structures_mesh": -0.77, "parting_C1–H2_Å": 1.13, "bonded": "C to 1 Hf and 1 Si; H to 1 Hf; N to 1 Hf"}, "top": {"eV_against_the_top_on_the_structures_mesh": 0.0, "parting_C1–H2_Å": 1.68, "bonded": "C to 2 Hf and 1 Si; H to 1 Hf; N to 1 Hf"}, "after": {"eV_against_the_top_on_the_structures_mesh": -0.97, "parting_C1–H2_Å": 2.94, "bonded": "C to 2 Hf and 1 Si; H to 2 Hf; N to 1 Hf"}}, "at_the_top": {"bonds_to_the_slab_Å": {"C1–Si(s)": [2.09], "C1–Hf(s)": [2.34, 2.68], "H2–Hf(s)": [1.93], "N4–Hf(s)": [2.28]}, "own_bonds_Å": {"C1–H3": 1.1, "C1–N4": 1.49, "N4–H5": 1.02, "N4–H6": 1.03}, "bader_charge_e": -1.0, "bader_charges_e": {"C1": -0.49, "H2": -0.23, "H3": 0.05, "N4": -1.08, "H5": 0.38, "H6": 0.38}, "work_function_eV": {"clean": 4.4, "with_it": 3.67}, "d_band_centre_of_the_bonded_atoms_when_clean_eV": 1.42, "largest_move_of_a_slab_atom_Å": 0.16, "wavenumbers_cm-1": "1048i 130 194 301 389 449 543 605 840 883 984 1095 1208 1504 1543 2968 3303 3405", "structure_Å": "C1 0.00 0.00 1.13; H2 0.32 -1.64 0.95; H3 0.74 0.21 1.92; N4 -1.37 -0.17 1.71; H5 -1.54 0.45 2.51; H6 -1.54 -1.14 1.99; Hf(s) 0.80 -1.01 -0.82; Hf(s) -2.20 0.36 -0.35; Si(s) 0.13 1.76 0.01"}}, "run_times": ["a search for a fragment's poses with the learned potential PET-MAD (54 atoms): 81 s on 16 vCPUs (AMD EPYC).", "a search for a step's saddles with the learned potential PET-MAD (54 atoms): 525 s on 16 vCPUs (AMD EPYC).", "rev-vdW-DF2 search for a saddle and its ends in our DFT code, with the learned potential PET-MAD choosing the steps, 2 runs (54 atoms): 220 to 488 s each on 16 vCPUs (AMD EPYC).", "rev-vdW-DF2 relaxation of a slab in our DFT code (48 atoms): 69 s on 16 vCPUs (Intel Xeon).", "rev-vdW-DF2 single point on a slab in our DFT code, with a search for lower electronic states, 3 runs (48 to 54 atoms): 25 to 248 s each on 16 vCPUs (AMD EPYC, Intel Xeon).", "r²SCAN+rVV10 single point on a slab in our DFT code, with a search for lower electronic states, 2 runs (48 to 54 atoms): 90 to 98 s each on 16 vCPUs (AMD EPYC).", "optB88-vdW single point on a slab in our DFT code, with a search for lower electronic states, 2 runs (48 to 54 atoms): 39 to 50 s each on 16 vCPUs (AMD EPYC).", "RPBE single point on a slab in our DFT code, with a search for lower electronic states, 2 runs (48 to 54 atoms): 24 to 55 s each on 16 vCPUs (AMD EPYC, Intel Xeon).", "searches for saddles and their ends with a learned potential, and not DFT (54 atoms): 14 s on one shared H100.", "rev-vdW-DF2 force constants of an adsorbate by finite differences in our DFT code (54 atoms): 564 s on 16 vCPUs (AMD EPYC)."]}